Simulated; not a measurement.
{"formula": "MnPd2F8", "space_group": "C2/c", "property": "refractive index and optical absorption", "method": {"name": "r²SCAN+U by independent particles, moved to HSE06's gap, without excitons, local fields, phonons or spin–orbit coupling", "program": "dft", "known_error": "We have no test on magnets, and in our tests on 54 other crystals with direct gaps over 1.2 eV, it missed the refractive index measured below the gap by 3% on average."}, "notes": ["The onsets share the error of HSE06's gap. In our tests on 44 magnetic insulators of 3d metals, HSE06 missed the measured gap, mostly an edge of absorption, by 0.7 eV on average, and was usually too wide.", "The remaining notes are on the crystal's structure and ground state.", "r²SCAN+U can choose the wrong magnetic order, or give one to a crystal that really has none."], "caution": "Some of these results are doubtful; see the notes after them.", "values": {"refractive_index_at_long_wavelengths": 2.08, "electronic_permittivity": 4.32, "refractive_index_at_589_nm": 2.52, "refractive_index_at_589_nm_by_polarisation": {"along b": 2.11, "at 18° from c": 2.64, "at 38° from a": 2.77}, "birefringence_at_long_wavelengths": 0.274, "birefringence_at_589_nm": 0.66, "abbe_number": null, "onset_of_direct_absorption_at_1_per_μm_eV": 2.25, "onset_above_band_gap_eV": 0.14, "onset_of_direct_absorption_at_10_per_μm_eV": 2.34, "direct_absorption_at_589_nm_per_μm": 0, "efficiency_of_an_ideal_solar_cell_0.5_μm_thick_by_direct_absorption_percent": 16.3}, "structure": {"cell": {"a": 10.392, "b": 8.447, "c": 7.42, "beta": 110.6}, "sites": [["Mn", "4e", 0, 0.1664, 0.25], ["Pd", "8f", 0.134, 0.4924, 0.5857], ["F", "8f", 0.1215, 0.2728, 0.5069], ["F", "8f", 0.1297, 0.0135, 0.2912], ["F", "8f", 0.1377, 0.4158, 0.8404], ["F", "8f", 0.138, 0.2905, 0.1716]], "relaxed_in": "r²SCAN+U (U = 1.7 eV on Mn)", "starting_structure": "a calculated one from the Alexandria database"}, "ground_state": {"method": "r²SCAN+U", "program": "dft", "energy_above_hull_meV_per_atom": 113, "magnetic_order": "antiferromagnetic"}, "notes_on_the_results": {"notes": ["Every transition is moved up by 1.48 eV, which makes the least direct gap 2.24 eV, as in HSE06. The band gap in HSE06 is 2.12 eV, and without phonons nothing is absorbed between the two.", "The transition across r²SCAN+U's least direct gap is forbidden or nearly so: its Kane energy 2|p|²/m is under 0.01 eV. No transition at that point up to 3.0 eV higher has a mean Kane energy of 1 eV.", "The polarisations' onsets lie close together: their spread, from where one reaches 1 per μm to where all do, is 0.04 eV.", "Up to 9 eV, the mean ε₂, smoothed by 0.1 eV, has peaks of 5.0 at 2.5 eV, 5.0 at 3.9 eV and 3.3 at 7.5 eV.", "The mean index rises by 0.0011 from 656 to 486 nm, for an Abbe number of 1413.1, which doesn't count, since the crystal absorbs at or near those wavelengths.", "Sunlight (AM1.5G) offers 12.1 mA/cm² above the band gap of 2.12 eV, of which a film 500 nm thick on a mirror, with no reflection at its front, absorbs 9.7 by direct transitions. With only the radiative loss of a perfect absorber with that gap, a film's efficiency would be 16.3%. That is as uncertain as the absorption near the edge.", "The shift exceeds the gap that it corrects, so the strength of the absorption near the edge is uncertain. Where that absorption is strong, the index is uncertain too, even at long wavelengths. In a magnet one shift for all transitions is crude, and those within an ion's own shell, which colour many such crystals, are missing. Its magnetic order, with its orbitals, has less symmetry than the given structure, and so adds to any difference between polarisations. Domains, or warmth, would average that part out.", "The remaining notes are on the crystal's structure and ground state.", "In its magnetic order, a distortion shifts atoms by up to 0.02 Å, which is averaged out in the structure that is given.", "The crystal has moments on Pd, which has no U, and in our tests on such compounds the gap in r²SCAN+U was typically a third of HSE06's."]}, "run_times": {"this_property": ["HSE06 single point with band energies (44 atoms, 18 k-points, bands at 6 k-points, spin-polarised): 1.9 min on 32 vCPUs (AMD EPYC).", "r²SCAN+U single point with independent-particle optics (44 atoms, 80 k-points, 405 bands, k·p interpolation between the k-points, spin-polarised): 5.1 min on 16 vCPUs (AMD EPYC).", "r²SCAN+U single point with independent-particle optics (44 atoms, 80 k-points, 1 k-point for the optics, 116 empty bands, spin-polarised): 3.5 min on 16 vCPUs (AMD EPYC).", "Together these used 3.3 vCPU-hours."]}}